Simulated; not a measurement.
{"formula": "Bi2Sn2Te2S3", "space_group": "P-3m1", "property": "refractive index and optical absorption", "method": {"name": "r²SCAN+rVV10 by independent particles, moved to HSE06's gap, without excitons, local fields, phonons or spin–orbit coupling", "program": "dft", "known_error": "In our test on PbTe, whose gap spin–orbit coupling nearly closes, this method falsely made it a solar cell of 28% efficiency."}, "notes": ["Local fields would lower the index and the absorption most for light polarised perpendicular to its layers. In our tests on four layered semiconductors, that index less the one within the layers was 0.2 to 0.6 too high, so a large birefringence may be half the real one, and a small one many times too small or of the wrong sign. If p, d or f levels of Bi and Te form a band edge, spin–orbit coupling mixes them, which can brighten a weak or forbidden transition, though not one that parity forbids, and can shrink the spread between polarisations.", "The remaining notes are on the crystal's structure and ground state.", "The ground state's two gaps alone don't show whether spin–orbit coupling has inverted the bands.", "Without spin–orbit coupling, the gap in r²SCAN+rVV10 of a compound of Pb, Bi or Po can be far wider than the real one, as it is in PbTe and Bi₂Te₃.", "With spin–orbit coupling a gap in r²SCAN+rVV10 is usually too narrow, unless the bands are inverted, so it needn't be nearer the real one than the gap without."], "caution": "Some of these results are doubtful; see the notes after them.", "structure": {"cell": {"a": 4.193, "c": 16.81}, "sites": [["Bi", "2c", 0, 0, 0.2983], ["Sn", "2d", "1/3", "2/3", 0.0969], ["Te", "2d", "1/3", "2/3", 0.4055], ["S", "1a", 0, 0, 0], ["S", "2d", "1/3", "2/3", 0.8081]], "relaxed_in": "r²SCAN+rVV10", "starting_structure": "a calculated one, made by putting other elements into a structure from the Materials Project or the Crystallography Open Database and relaxing it with the learned potential PET-OMat"}, "values": {"refractive_index_at_long_wavelengths": 4.58, "electronic_permittivity": 21.0, "refractive_index_at_589_nm": 5.91, "refractive_index_at_589_nm_by_polarisation": {"across c": 6.06, "along c": 5.61}, "birefringence_at_long_wavelengths": 0.172, "birefringence_at_589_nm": 0.451, "abbe_number": null, "onset_of_direct_absorption_at_1_per_μm_eV": 0.88, "onset_above_band_gap_eV": 0.48, "onset_of_direct_absorption_at_10_per_μm_eV": 1.41, "direct_absorption_at_589_nm_per_μm": 54, "efficiency_of_an_ideal_solar_cell_0.5_μm_thick_by_direct_absorption_percent": 8.4}, "ground_state": {"method": "r²SCAN+rVV10", "program": "dft", "energy_above_hull_meV_per_atom": 45, "magnetic_order": "none"}, "notes_on_the_results": {"notes": ["Spin–orbit coupling takes much of HSE06's gap, so this spectrum, which lacks it, may be far from the real one.", "Every transition is moved up by 0.19 eV, which makes the least direct gap 0.41 eV, as in HSE06. That is also its band gap.", "The transition across r²SCAN+rVV10's least direct gap, at Γ, is weak: its Kane energy 2|p|²/m is 0.77 eV, as a mean over polarisations (0.00 across c and 2.3 along c). The first transition at that point whose mean Kane energy is 1 eV or more lies 0.99 eV higher.", "Direct absorption that is under 1 per μm, but can still matter in a thick piece, begins at the least direct gap of 0.41 eV.", "Some polarisation reaches 1 per μm at 0.71 eV, and at 0.91 eV all of them do, a spread of 0.20 eV. By axis, it is first reached at 0.91 eV across c and 0.71 eV along c.", "Up to 7 eV, the mean ε₂, smoothed, has a peak of 34 at 2.6 eV.", "Light of 589 nm lies above the direct gap, so the index there is the real part of a complex one, which we haven't tested and which can change fast with the wavelength. The mean index doesn't rise from 656 nm to 486, where it is 5.66 and 5.09, so it has no Abbe number.", "Sunlight (AM1.5G) offers 66.9 mA/cm² above the band gap of 0.41 eV, of which a film 500 nm thick on a mirror, with no reflection at its front, absorbs 57.5. With only the radiative loss of a perfect absorber with that gap, a film's efficiency would be 8.4%.", "Spin–orbit coupling, which is left out, narrows the least direct gap by 0.33 eV, and may move the onsets by as much. A solar cell's efficiency could be far from this one.", "Spin–orbit coupling may invert these bands, which would make this spectrum's edge false.", "The onsets share the error of HSE06's gap. In our tests on 27 semiconductors to which it gave under 1 eV, HSE06 missed the measured gap by 0.2 eV on average.", "The remaining notes are on the crystal's structure and ground state.", "The crystal's relaxation moved far from the starting structure."]}, "run_times": {"this_property": ["HSE06 single point with band energies, 2 runs (9 atoms, 98 k-points): 30 s (bands at 4 k-points) and 91 s (bands at 6 k-points) on 16 vCPUs (AMD EPYC).", "r²SCAN+rVV10 single point with independent-particle optics, 2 runs (9 atoms, 225 k-points): 26 s (1 k-point for the optics, 13 empty bands) and 4.2 min (46 empty bands) on 4 vCPUs (AMD EPYC).", "Together these used 51 vCPU-minutes."]}}